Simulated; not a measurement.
{"material": "amorphous SiO₂/largely crystalline HfO₂ with an oxide layer of 75% Mo and 25% Pa", "family": "dipole layers between amorphous silica and largely crystalline hafnia", "design": {"dopant": "Pa", "codopant": "Mo", "share": 75}, "added_cations_1e14_per_cm2": {"Mo": 5.44, "Pa": 1.81}, "method": "Learned potentials made this structure. NEP89 quenched the two films, and PET-MAD relaxed them, and then, with every mass set to 25 u, melted the middle of the stack at 5000 K, held it at 3200 K for 4.5 ps, cooled it to 1400 K in 9 ps and then to 100 K, and relaxed it. r²SCAN at 500 eV (PAW, Γ point, dipole correction) then relaxed it for up to 12 steps, towards 0.12 eV/Å. Atoms tagged 0 stayed where the potentials put them, and those tagged 2 moved as one body. The undoped stacks' and crystalline oxides' values were calculated beforehand in the DFT code, with the same PAW files. A threshold shift is the vacuum step of a blank, which is the same stack with a layer of HfO₂, less this stack's.", "check_against_measurements": "This method missed its check: for six elements, differences between mean shifts were 0.32 V off, where 0.25 was allowed and predicting no change gives 0.44. That supports a large change's direction, and not its size. The other quantities are unchecked. No measured shift was compared for Mo. No measured shift was compared for Pa.", "limits": "There is no silicon channel, gate metal or fixed charge, and the layer was put at the interface by hand. The potentials have no explicit long-range electrostatics. PET-MAD's energies favour large dipoles more than r²SCAN's do, so it probably exaggerates differences between layers. The slab's free faces can set its gap. The melt's height is fixed by an assumed volume for each oxide, which the added thickness mostly repeats.", "note": "This is one small glass. Its step scatters from glass to glass by 0.6 to 1.2 V, depending on the layer, so only the mean of many is a prediction. A state's shares are as the DFT code divides it among the atoms, and another division would give other shares.", "zero_of_the_shifts": "The blank only adds HfO₂ to HfO₂, which should shift nothing, yet its vacuum step lies 0.26 ± 0.05 V from that of the stack with no layer, for an unknown cause. So the zero of these shifts is unsure by about that much, and those from the blank were mostly more negative than the measured ones. This layer's mean shift is negative from the blank and positive from the stack with no layer, so the calculation doesn't show which way it moves a threshold.", "threshold_shift_of_all_cells_V": {"mean": -0.238, "standard_error": 0.08, "cells": 124, "mean_from_the_stack_with_no_layer": 0.026}, "r2SCAN": {"vacuum_step_hafnia_less_silica_eV": 0.36, "slab_gap_eV": 0.774, "highest_filled_state_shares": {"O": 0.93, "Si": 0.0, "Hf": 0.07, "Mo": 0.0, "Pa": 0.0}, "lowest_empty_state_shares": {"O": 0.35, "Si": 0.01, "Hf": 0.0, "Mo": 0.53, "Pa": 0.1}, "threshold_shift_V": -0.814, "largest_force_left_eV_per_angstrom": 0.115, "dopants": {"Mo": {"effective_coordination_number": 4.23, "oxygen_bond_angstrom": 1.803, "share_of_its_oxygens_on_Si": 0.33, "share_of_its_oxygens_on_Hf": 0.33}, "Pa": {"effective_coordination_number": 5.23, "oxygen_bond_angstrom": 2.161, "share_of_its_oxygens_on_Si": 0.33, "share_of_its_oxygens_on_Hf": 0.17}}, "Si_O_Si_bridges": 40, "oxygens_on_one_Si": 18, "O_O_bonds": 0}, "structure_from_the_learned_potentials": {"cell_angstrom": [10.5, 10.5, 31.0], "elements": "O O Si Si Si O O O Si O O Si O O Si O Si O Si Si O O O O O Si O Si O O O O Si O Si Si O O Si O O O O Si O O O O O O Si O O Si O O O O O O Si O Si O Si Si O O O Si Si O O O O O O O Hf O O Hf O Hf O Hf Hf O Hf O Hf Hf O O Hf O O O Hf O O O O O O Hf O O Hf O O Hf O O Hf O Hf O Hf O Hf Hf Hf O Hf O Hf O O O Hf O O O O O O O O O Hf O O Hf O Mo O O O O O Mo O O O O O Mo O Mo O Pa O Mo O O O Pa Mo O O O O O O", "tags": "1110001110011001101110100001111000000010001001111010111100111110101110002211112111212211122112112221222112211121111121111221221112121211221111121111111111111111111111111111111", "positions_angstrom": [[5.708, 7.765, 10.849], [0.362, 1.071, 9.791], [0.412, 5.074, 11.006], [5.177, 0.056, 6.981], [10.236, 8.836, 7.367], [8.065, 0.122, 8.68], [5.337, 3.456, 13.37], [3.376, 0.928, 10.256], [6.256, 0.435, 12.598], [1.141, 4.42, 7.761], [4.697, 5.555, 5.801], [4.414, 2.311, 14.04], [7.382, 6.671, 12.077], [2.021, 5.082, 5.396], [1.091, 3.98, 6.194], [3.507, 4.933, 14.678], [6.193, 7.862, 12.429], [6.965, 6.523, 6.944], [9.454, 0.094, 9.712], [4.852, 4.221, 9.508], [1.039, 5.925, 9.754], [5.476, 10.496, 8.544], [7.819, 6.641, 9.372], [4.266, 1.364, 6.582], [8.49, 2.088, 6.952], [3.159, 6.142, 5.926], [2.283, 10.496, 5.611], [4.944, 1.0, 9.801], [1.754, 4.579, 11.899], [1.759, 9.552, 10.409], [5.744, 5.127, 10.584], [9.384, 10.019, 6.571], [2.674, 8.983, 6.124], [4.204, 9.258, 6.702], [2.622, 1.268, 6.594], [8.585, 3.684, 6.608], [8.774, 4.814, 7.788], [2.877, 6.382, 7.514], [1.909, 0.511, 9.656], [6.706, 0.15, 6.375], [2.934, 7.616, 5.242], [1.292, 8.655, 6.956], [0.834, 8.438, 12.63], [8.154, 0.487, 7.102], [1.854, 2.555, 6.016], [9.612, 9.879, 11.235], [3.279, 4.656, 9.418], [6.539, 9.349, 12.917], [7.532, 1.38, 12.877], [9.471, 7.399, 7.174], [6.922, 0.741, 17.141], [7.084, 4.106, 6.017], [8.569, 1.613, 10.485], [0.681, 9.672, 11.621], [5.821, 0.518, 11.059], [4.609, 0.265, 19.336], [10.009, 3.853, 5.761], [5.543, 4.683, 8.164], [1.908, 3.85, 17.345], [9.947, 3.822, 10.852], [6.702, 6.465, 10.529], [6.894, 8.901, 19.586], [0.199, 7.092, 13.128], [2.164, 1.002, 8.154], [6.078, 10.275, 19.987], [2.068, 5.464, 8.577], [1.287, 0.38, 12.552], [5.148, 2.633, 9.648], [5.008, 0.882, 13.581], [8.352, 6.4, 7.807], [6.032, 5.204, 6.691], [10.206, 9.215, 8.948], [9.346, 3.286, 24.113], [1.84, 10.147, 23.494], [6.893, 0.741, 21.086], [5.474, 0.098, 16.675], [8.105, 10.241, 16.654], [5.885, 4.795, 15.959], [3.283, 8.547, 23.942], [7.738, 4.002, 12.386], [7.973, 4.386, 22.064], [6.094, 7.504, 21.689], [9.925, 8.631, 25.757], [5.897, 3.701, 22.912], [1.871, 1.552, 25.419], [3.052, 1.511, 23.756], [3.675, 4.148, 16.687], [5.107, 5.726, 22.685], [6.747, 3.851, 17.748], [4.1, 3.329, 23.909], [8.658, 1.368, 23.908], [0.483, 0.2, 21.739], [0.489, 8.681, 21.403], [6.782, 4.703, 24.653], [5.865, 0.01, 22.914], [10.469, 6.111, 16.775], [9.737, 6.981, 23.872], [7.184, 7.694, 25.684], [5.908, 6.567, 24.732], [3.379, 6.235, 17.105], [9.851, 10.122, 23.618], [1.476, 3.503, 23.619], [1.952, 8.599, 25.573], [6.766, 2.006, 23.442], [1.419, 6.308, 13.894], [0.597, 6.873, 25.332], [1.694, 6.762, 23.634], [4.464, 1.326, 22.104], [8.75, 4.884, 20.28], [2.634, 5.201, 21.822], [1.863, 4.978, 25.642], [7.281, 7.326, 18.389], [5.316, 9.385, 21.264], [9.446, 1.599, 21.989], [8.546, 1.571, 20.12], [7.51, 3.286, 19.515], [8.691, 5.19, 23.874], [7.739, 7.336, 16.323], [0.994, 2.551, 18.611], [2.862, 10.454, 15.629], [1.575, 6.956, 21.509], [2.994, 5.123, 23.933], [0.483, 3.335, 25.313], [5.173, 3.554, 21.045], [8.353, 8.49, 24.279], [9.867, 1.37, 25.601], [3.919, 4.801, 20.362], [10.12, 6.28, 20.915], [1.449, 0.89, 19.776], [7.35, 10.284, 24.277], [3.322, 1.508, 20.46], [9.887, 5.161, 25.654], [9.474, 10.265, 20.274], [5.368, 8.338, 23.495], [7.366, 6.76, 23.293], [3.094, 8.124, 22.028], [3.913, 6.714, 24.994], [4.279, 10.471, 24.18], [3.042, 1.509, 17.837], [7.82, 8.733, 22.105], [9.13, 8.28, 20.599], [7.519, 6.583, 20.396], [0.744, 1.618, 16.501], [0.659, 10.22, 25.207], [7.991, 5.364, 18.098], [9.935, 0.19, 16.822], [10.03, 2.3, 13.135], [4.913, 6.61, 19.799], [4.844, 4.14, 18.332], [8.478, 4.835, 15.096], [5.35, 7.892, 17.689], [8.758, 2.596, 11.936], [0.343, 9.434, 17.422], [0.895, 3.802, 14.692], [10.151, 10.472, 14.962], [3.013, 9.049, 17.977], [4.213, 2.48, 15.637], [3.702, 0.074, 17.16], [5.429, 6.998, 13.572], [9.126, 6.354, 15.796], [10.116, 3.4, 19.791], [6.459, 5.1, 13.968], [9.578, 1.426, 18.225], [2.063, 4.6, 13.72], [9.093, 7.901, 18.659], [10.16, 6.161, 11.952], [6.972, 0.737, 18.751], [1.172, 1.313, 14.354], [3.763, 7.359, 18.372], [9.576, 7.31, 14.27], [2.875, 2.617, 13.474], [2.443, 6.812, 19.584], [7.102, 2.243, 16.622], [2.666, 3.287, 19.799], [2.005, 1.538, 22.01]]}, "structure_after_r2SCAN": {"cell_angstrom": [10.5, 10.5, 31.0], "elements": "O O Si Si Si O O O Si O O Si O O Si O Si O Si Si O O O O O Si O Si O O O O Si O Si Si O O Si O O O O Si O O O O O O Si O O Si O O O O O O Si O Si O Si Si O O O Si Si O O O O O O O Hf O O Hf O Hf O Hf Hf O Hf O Hf Hf O O Hf O O O Hf O O O O O O Hf O O Hf O O Hf O O Hf O Hf O Hf O Hf Hf Hf O Hf O Hf O O O Hf O O O O O O O O O Hf O O Hf O Mo O O O O O Mo O O O O O Mo O Mo O Pa O Mo O O O Pa Mo O O O O O O", "tags": "1110001110011001101110100001111000000010001001111010111100111110101110002211112111212211122112112221222112211121111121111221221112121211221111121111111111111111111111111111111", "positions_angstrom": [[5.7, 7.706, 10.863], [0.382, 1.076, 9.809], [0.428, 5.012, 11.032], [5.177, 0.056, 6.981], [10.236, 8.836, 7.367], [8.065, 0.122, 8.68], [5.387, 3.382, 13.37], [3.388, 0.978, 10.264], [6.268, 0.371, 12.592], [1.141, 4.42, 7.761], [4.697, 5.555, 5.801], [4.438, 2.249, 14.019], [7.404, 6.625, 12.067], [2.021, 5.082, 5.396], [1.091, 3.98, 6.194], [3.557, 4.874, 14.625], [6.207, 7.798, 12.436], [6.965, 6.523, 6.944], [9.476, 0.084, 9.738], [4.859, 4.205, 9.504], [1.036, 5.878, 9.773], [5.476, 10.496, 8.544], [7.82, 6.63, 9.37], [4.266, 1.364, 6.582], [8.49, 2.088, 6.952], [3.159, 6.142, 5.926], [2.283, 10.496, 5.611], [4.958, 0.998, 9.806], [1.778, 4.536, 11.911], [1.82, 9.564, 10.355], [5.768, 5.084, 10.586], [9.384, 10.019, 6.571], [2.674, 8.983, 6.124], [4.204, 9.258, 6.702], [2.622, 1.268, 6.594], [8.585, 3.684, 6.608], [8.774, 4.814, 7.788], [2.877, 6.382, 7.514], [1.928, 0.542, 9.661], [6.706, 0.15, 6.375], [2.934, 7.616, 5.242], [1.292, 8.655, 6.956], [1.036, 8.237, 12.43], [8.154, 0.487, 7.102], [1.854, 2.555, 6.016], [9.704, 9.828, 11.247], [3.286, 4.642, 9.405], [6.562, 9.289, 12.894], [7.553, 1.302, 12.878], [9.471, 7.399, 7.174], [7.002, 0.614, 17.196], [7.084, 4.106, 6.017], [8.595, 1.532, 10.507], [0.778, 9.587, 11.605], [5.83, 0.49, 11.053], [4.704, 0.304, 19.415], [10.009, 3.853, 5.761], [5.543, 4.683, 8.164], [1.973, 3.787, 17.33], [9.98, 3.738, 10.893], [6.714, 6.428, 10.532], [6.804, 8.753, 19.675], [0.253, 7.048, 13.1], [2.164, 1.002, 8.154], [6.124, 10.198, 20.069], [2.068, 5.464, 8.577], [1.368, 0.218, 12.642], [5.179, 2.622, 9.631], [5.022, 0.81, 13.569], [8.352, 6.4, 7.807], [6.032, 5.204, 6.691], [10.206, 9.215, 8.948], [9.437, 3.192, 24.162], [1.931, 10.053, 23.544], [6.992, 0.654, 21.135], [5.543, 0.002, 16.738], [8.187, 10.153, 16.624], [6.006, 4.646, 15.905], [3.374, 8.453, 23.992], [7.792, 3.913, 12.449], [8.025, 4.279, 22.099], [6.18, 7.462, 21.74], [10.016, 8.537, 25.807], [5.944, 3.574, 22.907], [1.962, 1.458, 25.468], [3.143, 1.417, 23.806], [3.719, 4.098, 16.681], [5.222, 5.607, 22.623], [6.793, 3.719, 17.86], [4.191, 3.235, 23.958], [8.748, 1.274, 23.958], [0.608, 0.108, 21.787], [0.611, 8.578, 21.449], [6.872, 4.609, 24.703], [5.959, -0.046, 22.995], [10.465, 6.146, 16.73], [9.828, 6.887, 23.921], [7.274, 7.6, 25.734], [5.999, 6.473, 24.782], [3.412, 6.176, 17.059], [9.942, 10.028, 23.667], [1.566, 3.409, 23.669], [2.043, 8.505, 25.622], [6.872, 1.929, 23.491], [1.347, 6.178, 13.952], [0.688, 6.779, 25.382], [1.785, 6.668, 23.684], [4.6, 1.31, 22.221], [8.798, 4.787, 20.334], [2.709, 5.101, 21.884], [1.954, 4.884, 25.692], [7.276, 7.207, 18.484], [5.351, 9.367, 21.362], [9.567, 1.498, 22.03], [8.652, 1.435, 20.184], [7.536, 3.128, 19.588], [8.782, 5.096, 23.923], [7.784, 7.275, 16.371], [1.091, 2.499, 18.669], [2.919, 10.357, 15.714], [1.677, 6.858, 21.572], [3.085, 5.029, 23.983], [0.574, 3.241, 25.363], [5.075, 3.372, 21.029], [8.444, 8.396, 24.328], [9.958, 1.276, 25.65], [3.958, 4.802, 20.392], [10.214, 6.163, 20.936], [1.577, 0.898, 19.816], [7.441, 10.19, 24.326], [3.492, 1.602, 20.565], [9.978, 5.067, 25.703], [9.592, 10.15, 20.322], [5.458, 8.244, 23.545], [7.449, 6.681, 23.336], [3.223, 7.98, 22.071], [4.004, 6.62, 25.044], [4.37, 10.377, 24.23], [3.126, 1.456, 17.859], [7.909, 8.667, 22.14], [9.235, 8.162, 20.665], [7.62, 6.514, 20.488], [0.836, 1.514, 16.501], [0.75, 10.126, 25.256], [7.973, 5.25, 18.235], [10.004, 0.095, 16.859], [10.062, 2.134, 13.145], [5.099, 6.501, 19.694], [4.877, 4.049, 18.317], [8.565, 4.998, 14.924], [5.415, 7.78, 17.604], [8.804, 2.505, 11.971], [0.389, 9.314, 17.449], [0.957, 3.619, 14.692], [10.283, 10.391, 14.978], [3.116, 8.985, 18.116], [4.196, 2.405, 15.606], [3.769, -0.003, 17.24], [5.496, 6.925, 13.6], [9.199, 6.493, 15.689], [10.144, 3.295, 19.801], [6.505, 5.018, 13.97], [9.681, 1.304, 18.24], [2.083, 4.498, 13.733], [9.072, 7.852, 18.719], [10.15, 6.076, 11.982], [7.11, 0.539, 18.798], [1.252, 1.221, 14.414], [3.864, 7.264, 18.348], [9.663, 7.532, 14.199], [2.91, 2.541, 13.415], [2.635, 6.62, 19.634], [7.17, 2.13, 16.709], [2.687, 3.314, 19.809], [2.132, 1.46, 22.051]]}, "run_times": ["melt and quench of 2 cells with the learned potential PET-MAD, 64 runs (175 atoms): 2,319 to 5,600 s each on 4 vCPUs (AMD EPYC, Intel Xeon).", "r²SCAN relaxation, 127 runs (175 atoms): 278 to 2,631 s each on 16 vCPUs (AMD EPYC, Intel Xeon).", "HSE06 single point, 4 runs (175 atoms): 526 to 1,227 s each on 16 vCPUs (AMD EPYC, Intel Xeon)."]}